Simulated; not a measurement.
{"formula": "YAu2Zn", "space_group": "Fm-3m", "property": "orbital make-up of the electronic states", "method": {"name": "r²SCAN, with Löwdin's projections of the states", "program": "our DFT code", "known_error": "In our tests on 61 crystals, our DFT code and VASP agreed within 0.05 eV on a centre and 1 point on a share nine times in ten, but another choice of orbitals often changes a share by 10 to 60% of itself, and typically moves a centre by 0.1 eV, or by 0.3 for an early metal's d and 0.7 for a metal's p."}, "notes": ["Our DFT code projects the states on free atoms' orbitals, made orthogonal by Löwdin's method, and our own script averages over energy, so counts and shares are approximate.", "A shell's centre is the mean energy of the middle 80% of its filled states, over all its element's atoms, and its marks are the means around their 10% and 90% points. Its count includes its share of the bonds, so a formally empty shell has one too.", "In our tests against measurement (in arXiv:1505.05245 and arXiv:2007.11150), r²SCAN put the d states of Zn and Cd 1.6 to 3.2 eV too high.", "Energies are from the Fermi level, and states are counted down to −12 eV, or −17 for Y 4d and Zn 3d. A shell may have gaps between its marks, so its centre is a mean and needn't be a level. Weight in a distant band can pull a mark far out, and the centre too.", "Densities of states are of both spins, and are converged to about 5%, except beside narrow peaks and in dips. Those at the Fermi level are averaged over about 0.1 eV, so beside a steep edge they take in its tail.", "The d shell of Y is wide enough to take in part of the neighbours' states, so its weight in the filled states and at the Fermi level can be too high.", "These states are calculated without spin–orbit coupling, which would split Au 5d."], "caution": "Some of these results are doubtful; see the notes after them.", "structure": {"cell": {"a": 6.781}, "sites": [["Y", "4a", 0, 0, 0], ["Au", "8c", 0.25, 0.25, 0.25], ["Zn", "4b", 0.5, 0.5, 0.5]], "relaxed_in": "r²SCAN", "starting_structure": "a guess, made by putting other elements into another crystal's structure, and relaxing or resizing it with learned potentials"}, "values": {"filled_shells": {"Y 4d": {"electrons_per_atom": 2.5, "centre_eV": -3.01, "lower_mark_eV": -6.2, "upper_mark_eV": -0.3}, "Au 5d": {"electrons_per_atom": 9.6, "centre_eV": -4.88, "lower_mark_eV": -5.9, "upper_mark_eV": -3.8}, "Zn 3d": {"electrons_per_atom": 10.0, "centre_eV": -7.44, "lower_mark_eV": -7.5, "upper_mark_eV": -7.0}}, "states_at_the_fermi_level_per_eV_per_atom": 0.47, "mean_states_per_eV_per_atom_in_ranges_from_the_fermi_level": {"−1.5 to 0 eV": 0.36, "−0.3 to 0 eV": 0.46, "0 to 0.3 eV": 0.48, "0 to 1.5 eV": 0.33}, "shares_at_the_fermi_level_percent": {"Y 4d": 51, "Au 5d": 8, "the rest": 41}, "states_at_the_fermi_level_per_eV_per_atom_of_its_element": {"Y 4d": 0.95, "Au 5d": 0.073, "Zn 3d": 0.006}}, "ground_state": {"method": "r²SCAN", "program": "our DFT code", "energy_above_hull_meV_per_atom": 73, "magnetic_order": "none"}, "notes_on_the_results": {"notes": ["Within 1.5 eV of the Fermi level the density of states, per eV and atom and averaged over about 0.1 eV, is highest (0.51) at +0.35 eV. Within 1.5 eV of the Fermi level it is lowest (0.22) at +1.25 eV.", "The rest of the states lies in shells that aren't named, such as most elements' outer s, or in no orbital, as between the atoms. At the Fermi level it is so large that the named shells are a poor description. Most metals' empty p shells aren't projected on, so their neighbours' counts and shares take in part of that weight."]}, "run_times": {"this_property": ["Our DFT code, r²SCAN single point with density of states (4 atoms, 9×9×9 k-mesh, 17×17×17 k-mesh for the density of states): 14 s on 4 vCPUs (Intel Xeon)."]}}